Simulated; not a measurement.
{"step": "Si2H6* → 2 SiH3*", "face": "Mo₅Si₃(110)", "about": "Part of a network of reactions for the thermal atomic layer deposition of Mo5Si3 on itself. The slab was cut from the crystal at rev-vdW-DF2's lattice (a = 9.661, c = 4.905 Å), and is 6.8 Å thick, with its lowest 39% of atoms held and Si outermost. In rev-vdW-DF2 it had the lowest surface energy of 18 endings of 3 low-index faces that aren't polar, each in its smallest cell, at chemical potentials midway between those of the film's equilibria with its two neighbouring solids. In rev-vdW-DF2's tests of this slab with Cl, CO and an adatom, a finer k-mesh than the energies' moved an energy of adsorption by up to 0.01 eV (0.7%), a wider cell (where the site was the same) by 0.010 eV (0.5%), and more held layers by 0.11 eV (5.8%), where the percentages are of those energies' mean size.", "method": "Plane-wave PAW DFT in our DFT code. rev-vdW-DF2 made the structures and vibrations, from starts that learned potentials proposed, and r²SCAN+rVV10, optB88-vdW and RPBE are single points on those structures. optB88-vdW is close kin to rev-vdW-DF2, so their agreement shows little, and RPBE has no dispersion, so it binds large fragments too weakly. A star marks what is adsorbed. Each fragment is alone in its cell on a clean face, where a film that grows is crowded and rough. Energies are electronic, with no zero-point energy unless they say so. The slab is Mo30Si24, with its lowest 21 atoms held, in a cell of 1.01 nm² by 22.5 Å, with a dipole correction. Its k-mesh is 2×2 shifted for structures and 3×3 for energies, which are extrapolated from a Gaussian smearing of 0.2 eV. Each energy had a search for lower electronic states. rev-vdW-DF2's also tested for a magnet, and the other methods have spin only where it found one. Wavenumbers are with the slab held still, so by the reduced mass the stretch of a bond to one of its atoms is too low, by up to about half where that atom is much the lighter. Reactants and products are each at their lowest found, and apart, from runs that aren't among those timed here. For a metal complex that any cycle doses, a whole silane, H2, O2, O3 and N2O, that is only among the forms in which it lands from the gas. Free molecules and solids were relaxed in rev-vdW-DF2 too, in cells and meshes of their own, and each method has one cutoff for them and the slab. Atoms count as bonded within 1.22 times the sum of their covalent radii plus 0.1 Å, and hollows of different stacking aren't told apart.", "search": "The learned potential PET-MAD began 18 scans and 40 guesses with the bonds half made, and refined the lowest, which it also tried at 24 other places. Another learned potential climbed from 32 copies of the lowest tops. DFT tried 3 of the lowest paths, and a lower one may exist. Moves between sites and conformers are taken to be faster than the step. One calculator jumped between all these structures, which is the likely cause of any warning on its trajectory's energy.", "known_errors": ["Against 15 barriers of small molecules on Ru, Rh, Ir and NiAl, derived from measurements (three are those of functionals that match molecular beams, one of them RPBE), the mean absolute error was 0.41 eV (46% of the mean size) in rev-vdW-DF2, 0.50 (55%) in r²SCAN+rVV10, 0.35 (39%) in optB88-vdW and 0.16 (18%) in RPBE. On average rev-vdW-DF2 put the 7 from the gas 0.56 eV (77%) too low, the 5 splittings on the surface 0.29 eV (31%) too low and the 3 recombinations 0.28 eV (22%) too high. In rev-vdW-DF2, 29 differences between them of over 0.2 eV (0.87 on average) were 58% off, and 86% had the right sign. So rev-vdW-DF2 missed our pass mark (0.2 eV and 25%, with differences under 50% off and 85% right in sign). RPBE met it. Trends between faces are barely tested. No measured case had a halogen, a precursor or a large ligand, or was on Mo or a silicide.", "A random 162 steps were searched again on PET-MAD alone, about three times as hard and from another seed. In rev-vdW-DF2 its top was over 0.1 eV lower (about 14% of a typical barrier) in 24, and that much higher in 11. Only 10 of the lower ones were converged saddles that lead to the products, and those were at most 0.5 eV lower.", "As a test of the program alone, VASP made r²SCAN+rVV10 single points on the same structures for 1099 steps of smaller fragments without spin. Its barriers differed from our DFT code's by a mean 0.004 eV (0.6% of their mean size), and by at most 0.03."], "outcome": "The top is a saddle that was converged on DFT's forces, with a negative curvature along its mode. DFT relaxations from its two sides gave the structures before and after it. Those could stop at 0.05 eV/Å, so either may be a shelf and no true minimum.", "top_above_the_free_molecule_eV": {"rev-vdW-DF2": -1.05, "r²SCAN+rVV10": -1.2, "optB88-vdW": -0.76, "RPBE": 0.08, "range": "1.28 eV, 166% of their mean size (0.44 eV without RPBE)", "signs": "differ, but only by RPBE's"}, "rates": {"about": "By transition-state theory, at kT/h over the highest in free energy of the top and the two sides, with no tunnelling, diffusion or count of equivalent paths. Where two fragments meet, a constant is per site, and is to be multiplied by both coverages. The adsorbate's atoms vibrate harmonically on a rigid slab, with imaginary modes and those under 50 cm⁻¹ raised to that, which understates the entropy of what is loosely bound.", "°C": [200, 300, 400], "backward": {"rev-vdW-DF2_zero_point_change_to_the_top_eV": -0.05, "rev-vdW-DF2_prefactor_over_the_top_at_300_°C_per_s": "1.2e+12", "log10_rate_constant_per_s": {"rev-vdW-DF2": [-5.4, -2.3, -0.2], "r²SCAN+rVV10": [-5.3, -2.3, -0.2], "optB88-vdW": [-7.3, -3.9, -1.5], "RPBE": [-6.7, -3.4, -1.1], "range": [2.0, 1.6, 1.3], "range_without_RPBE": [2.0, 1.6, 1.3]}}}, "in_rev-vdW-DF2": {"apart": {"SiH3*": "Si to 2 Mo; H to 1 Mo"}, "along_the_path": {"before": {"eV_against_the_top_on_the_structures_mesh": -0.14, "parting_Si1–Si5_Å": 2.71, "bonded": "Si to 2 Mo and 1 Si; H to 1 Mo (×3); Si to 1 Mo and 1 Si"}, "top": {"eV_against_the_top_on_the_structures_mesh": 0.0, "parting_Si1–Si5_Å": 3.09, "bonded": "Si to 2 Mo and 1 Si (×2); H to 1 Mo (×3)"}, "after": {"eV_against_the_top_on_the_structures_mesh": -0.94, "parting_Si1–Si5_Å": 4.15, "bonded": "Si to 2 Mo and 1 Si; H to 1 Mo (×3); Si to 2 Mo"}}, "at_the_top": {"bonds_to_the_slab_Å": {"Si1–Si(s)": [2.43], "Si1–Mo(s)": [2.43, 2.58], "H2–Mo(s)": [1.85], "H4–Mo(s)": [1.79], "Si5–Mo(s)": [2.52, 2.83], "Si5–Si(s)": [2.57], "H7–Mo(s)": [1.84]}, "own_bonds_Å": {"Si1–H2": 1.65, "Si1–H3": 1.49, "Si1–H4": 1.73, "Si5–H6": 1.5, "Si5–H7": 1.67, "Si5–H8": 1.51}, "bader_charge_e": -0.46, "bader_charges_e": {"Si1": 1.35, "H2": -0.56, "H3": -0.6, "H4": -0.46, "Si5": 1.6, "H6": -0.62, "H7": -0.53, "H8": -0.64}, "work_function_eV": {"clean": 4.92, "with_it": 4.51}, "d_band_centre_of_the_bonded_atoms_when_clean_eV": -0.32, "largest_move_of_a_slab_atom_Å": 0.18, "wavenumbers_cm-1": "151i 136 169 208 264 310 347 480 487 521 575 597 645 704 906 982 1178 1348 1421 1445 1603 2017 2107 2149", "structure_Å": "Si1 0.00 0.00 0.92; H2 0.31 1.62 0.98; H3 0.04 -0.28 2.39; H4 -1.71 0.17 0.83; Si5 2.51 -1.78 1.16; H6 2.28 -2.83 2.20; H7 4.15 -1.98 0.92; H8 2.50 -0.48 1.92; Si(s) 1.26 -0.94 -0.93; Mo(s) 0.40 1.83 -0.86; Mo(s) -1.58 -0.22 -0.91; Mo(s) 3.99 -1.65 -0.89; Mo(s) 2.07 -3.58 -0.99"}}, "notes": ["Si2H6* has no energy, as it relaxed to SiH3SiH2* + H*."], "doubts": ["Some of these results are doubtful; see the notes after them."], "notes_on_the_results": {"doubts": ["On PET-MAD the molecule broke as it landed in 34 of 40 tries, so it probably also has a faster way to split than this one."]}, "run_times": ["a search for a fragment's poses with the learned potential PET-MAD (62 atoms): 416 s on 16 vCPUs (Intel Xeon).", "a search for a step's saddles with the learned potential PET-MAD (62 atoms): 617 s on 16 vCPUs (AMD EPYC).", "rev-vdW-DF2 search for a saddle and its ends in our DFT code, with the learned potential PET-MAD choosing the steps, 3 runs (62 atoms): 545 to 1,522 s each on 16 vCPUs (AMD EPYC, Intel Xeon).", "rev-vdW-DF2 relaxation of a slab in our DFT code (54 atoms): 20 s on 16 vCPUs (AMD EPYC).", "rev-vdW-DF2 single point on a slab in our DFT code, with a search for lower electronic states, 3 runs (54 to 62 atoms): 14 to 190 s each on 16 vCPUs (AMD EPYC, Intel Xeon).", "r²SCAN+rVV10 single point on a slab in our DFT code, with a search for lower electronic states, 2 runs (54 to 62 atoms): 84 to 105 s each on 16 vCPUs (AMD EPYC, Intel Xeon).", "optB88-vdW single point on a slab in our DFT code, with a search for lower electronic states, 2 runs (54 to 62 atoms): 19 to 47 s each on 16 vCPUs (AMD EPYC, Intel Xeon).", "RPBE single point on a slab in our DFT code, with a search for lower electronic states, 2 runs (54 to 62 atoms): 16 to 20 s each on 16 vCPUs (AMD EPYC).", "searches for saddles and their ends with a learned potential, and not DFT (62 atoms): 21 s on one shared H100.", "rev-vdW-DF2 force constants of an adsorbate by finite differences in our DFT code, 2 runs (62 atoms): 171 to 540 s each on 16 vCPUs (AMD EPYC, Intel Xeon)."]}